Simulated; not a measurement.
{"formula": "Rh2IrGe4", "space_group": "C2/m", "property": "Bader charges", "method": {"name": "r²SCAN, with Bader's analysis of the density", "program": "our DFT code", "known_error": "In our tests on over 100 crystals, our DFT code's and VASP's mean charges of an element differed by 0.01 e in the median, and by about 0.3 e at most, in perchlorates, where our DFT code's match a calculation with all the electrons."}, "notes": ["A Bader charge is not an oxidation state: in a salt it's usually smaller, and in an alloy it also counts how the atoms share the space.", "Our own script averages the atoms' charges, and gives any maximum of the density on a bond between two like atoms of a non-metal or metalloid to those atoms.", "Electrons between the atoms, as in an electride, count as an atom's unless the density has a maximum there.", "The values leave out spin–orbit coupling."], "values": {"mean_charges_e": {"Rh": -0.5, "Ir": -0.83, "Ge": 0.46}, "mean_basin_volumes_Å3": {"Rh": 17.6, "Ir": 20.0, "Ge": 16.5}}, "structure": {"cell": {"a": 12.322, "b": 3.447, "c": 6.276, "beta": 114.56}, "sites": [["Rh", "4i", 0.2551, 0, 0.3066], ["Ir", "2a", 0, 0, 0], ["Ge", "4i", 0.1573, 0, 0.8517], ["Ge", "4i", 0.4012, 0, 0.6997]], "relaxed_in": "r²SCAN", "starting_structure": "a calculated one from the Alexandria database"}, "ground_state": {"method": "r²SCAN", "program": "our DFT code", "energy_above_hull_meV_per_atom": 53, "magnetic_order": "none"}, "run_times": {"this_property": ["Our DFT code, r²SCAN single point with Bader charges (7 atoms, 768 k-points): 13 s on 16 vCPUs (Intel Xeon)."]}}